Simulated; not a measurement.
{"formula": "Rb6Si10O23", "space_group": "Amm2", "property": "band gap", "method": {"name": "HSE06, without phonons or spin–orbit coupling, but for the values that name the coupling", "program": "dft"}, "notes": ["Coordinates of k are in the reciprocal axes of the conventional cell."], "values": {"band_gap_eV": 6.17, "gap_type": "indirect", "valence_top_at": "zone-boundary point k = (0.5, 1, 0)", "conduction_bottom_at": "Γ", "least_direct_gap_eV": 6.27, "least_direct_gap_at": "Γ", "band_gap_with_spin_orbit_eV": 6.17}, "structure": {"cell": {"a": 8.06, "b": 16.308, "c": 9.344}, "sites": [["Rb", "2a", 0, 0, 0], ["Rb", "2b", 0.5, 0, 0.0076], ["Rb", "4d", 0, 0.1215, 0.6356], ["Rb", "4e", 0.5, 0.1189, 0.6487], ["Si", "4c", 0.1997, 0, 0.3559], ["Si", "8f", 0.1906, 0.1955, 0.9734], ["Si", "8f", 0.3119, 0.1731, 0.2745], ["O", "2a", 0, 0, 0.3256], ["O", "4c", 0.2481, 0, 0.5184], ["O", "4d", 0, 0.1872, 0.0346], ["O", "4e", 0.5, 0.1854, 0.3337], ["O", "8f", 0.1906, 0.2147, 0.3906], ["O", "8f", 0.2493, 0.1208, 0.881], ["O", "8f", 0.2705, 0.077, 0.2582], ["O", "8f", 0.2999, 0.2159, 0.1191]], "relaxed_in": "r²SCAN", "starting_structure": "a measured one from the Crystallography Open Database"}, "ground_state": {"method": "r²SCAN", "program": "dft", "energy_above_hull_meV_per_atom": 0, "band_gap_eV": 5.13, "magnetic_order": "none"}, "notes_on_the_results": {"notes": ["Spin–orbit coupling doesn't change the gap in r²SCAN on this structure, and so is taken not to change HSE06's."], "on_the_method": {"known_error": "In our tests on 19 crystals other than halides to which it gave over 6 eV, HSE06 missed the measured gap, mostly an edge of absorption, by 0.65 eV on average, and was usually too narrow."}}, "run_times": {"this_property": ["HSE06 single point with band energies (39 atoms, 8 k-points, bands at 2 k-points): 36 s on 16 vCPUs (AMD EPYC).", "r²SCAN+SOC single point with band energies (39 atoms, 16 k-points, with a search for the band edges over many further k-points): 3.0 min on 16 vCPUs (AMD EPYC).", "Together these used 58 vCPU-minutes.", "Of these, the runs added for a study of the band edges with spin–orbit coupling (methods run: r²SCAN+SOC) used 49 vCPU-minutes.", "A calculation may also rest on runs that weren't added for it."]}}